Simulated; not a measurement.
{"formula": "CaHfGe2O7", "space_group": "C2", "property": "Bader charges", "method": {"name": "r²SCAN, with Bader's analysis of the density", "program": "our DFT code", "known_error": "In our tests on over 100 crystals, our DFT code's and VASP's mean charges of an element differed by 0.01 e in the median, and by about 0.3 e at most, in perchlorates, where our DFT code's match a calculation with all the electrons."}, "notes": ["A Bader charge is not an oxidation state: in a salt it's usually smaller, and in an alloy it also counts how the atoms share the space.", "Our own script averages the atoms' charges, and gives any maximum of the density on a bond between two like atoms of a non-metal or metalloid to those atoms.", "The values leave out spin–orbit coupling.", "The remaining notes are on the crystal's structure and ground state.", "The gap in r²SCAN is typically 20 to 30% too narrow, by our tests."], "values": {"mean_charges_e": {"Ca": 1.64, "Hf": 2.78, "Ge": 2.51, "O": -1.35}, "mean_basin_volumes_Å3": {"Ca": 12.3, "Hf": 10.2, "Ge": 7.7, "O": 15.5}}, "structure": {"cell": {"a": 6.995, "b": 8.765, "c": 4.871, "beta": 101.55}, "sites": [["Ca", "2a", 0, 0, 0], ["Hf", "2a", 0, 0.6055, 0], ["Ge", "4c", 0.2196, 0.2814, 0.42], ["O", "2b", 0, 0.2098, 0.5], ["O", "4c", 0.1109, 0.7907, 0.2673], ["O", "4c", 0.1874, 0.4514, 0.2303], ["O", "4c", 0.2299, 0.6336, 0.7959]], "relaxed_in": "r²SCAN", "starting_structure": "a calculated one from the Open Quantum Materials Database"}, "ground_state": {"method": "r²SCAN", "program": "our DFT code", "energy_above_hull_meV_per_atom": 0, "magnetic_order": "none"}, "run_times": {"this_property": ["Our DFT code, r²SCAN single point with Bader charges (11 atoms, 288 k-points): 27 s on 4 vCPUs (AMD EPYC)."]}}